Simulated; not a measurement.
{"material": "amorphous Mo₇₇Co₂₃", "nominal_atomic_percent": {"Co": 23.0, "Mo": 77.0}, "how_its_cells_were_made": "The learned potential PET-OMat-S 1.0 cooled 6 melts of about 100 atoms (starting temperature 2000 to 2200 K) at 16 to 47 K/ps, with its pressure corrected to DFT's, to 45% of their starting temperature, and then to 300 K in a few ps. VASP, in r²SCAN at one k-point, with collinear spin from a ferromagnetic start, then relaxed each glass's atoms and volume at 0 K. So fast a quench leaves more disorder than a real glass has, and the composition may really crystallise or unmix.", "cell": "Number 3 of 6. One cell's values scatter about the glass's.", "atoms_in_the_cell": {"Co": 22, "Mo": 75}, "structure": {"method": "A learned potential's quench, relaxed in r²SCAN by VASP.", "cubic_cell_side_angstrom": 11.283, "positions_angstrom": {"Co": [[8.85, 3.66, 1.72], [0.16, 4.9, 10.75], [5.43, 3.01, 7.62], [5.67, 10.18, 8.09], [8.52, 1.04, 9.03], [4.43, 0.98, 6.89], [10.72, 3.8, 3.41], [6.76, 9.35, 5.88], [9.55, 1.36, 11.24], [1.87, 10.45, 5.23], [4.23, 5.29, 1.08], [4.8, 6.13, 9.06], [2.6, 7.98, 5.04], [3.99, 8.51, 8.73], [3.45, 2.93, 0.84], [3.86, 3.14, 5.8], [1.55, 8.78, 3.12], [4.45, 1.24, 2.49], [2.24, 11.05, 2.71], [5.62, 5.41, 3.56], [10.37, 5.6, 8.64], [7.44, 6.74, 4.9]], "Mo": [[6.06, 3.71, 1.7], [3.66, 6.91, 7.02], [5.53, 7.7, 1.78], [5.14, 7.53, 4.81], [8.58, 5.66, 6.93], [0.3, 11.25, 0.72], [8.68, 1.71, 4.52], [9.04, 10.51, 5.13], [1.88, 6.69, 9.12], [3.28, 4.34, 7.79], [7.14, 8.91, 3.51], [3.16, 2.1, 9.39], [1.57, 2.03, 2.62], [4.49, 10.32, 10.39], [0.16, 1.35, 4.95], [1.87, 8.82, 7.29], [8.85, 10.59, 1.83], [9.92, 10.09, 10.14], [9.86, 1.23, 7.07], [0.39, 0.88, 9.37], [8.98, 8.17, 6.26], [8.18, 9.94, 8.08], [10.73, 8.11, 8.14], [11.17, 10.67, 3.4], [6.96, 0.6, 6.59], [1.56, 6.84, 0.77], [0.78, 2.59, 11.21], [0.81, 6.13, 6.65], [7.83, 6.1, 2.41], [3.32, 6.87, 2.77], [10.66, 7.3, 10.61], [8.38, 7.44, 9.23], [9.8, 3.18, 9.29], [11.08, 8.8, 1.36], [5.79, 10.3, 1.46], [6.34, 0.06, 4.08], [4.3, 9.8, 6.13], [3.27, 5.42, 5.04], [6.33, 7.54, 7.46], [6.09, 1.14, 9.03], [2.63, 4.64, 10.46], [9.61, 8.13, 3.39], [2.74, 0.58, 0.19], [3.27, 1.1, 4.69], [8.93, 5.27, 10.94], [0.84, 3.78, 8.36], [0.93, 6.39, 3.69], [5.11, 3.8, 10.23], [7.06, 4.8, 8.75], [5.89, 2.57, 4.62], [6.49, 5.95, 11.15], [1.43, 9.3, 10.12], [4.09, 9.7, 3.52], [6.32, 8.55, 10.15], [9.99, 5.85, 4.75], [1.79, 1.71, 6.93], [5.8, 5.07, 6.18], [5.31, 1.39, 0.16], [7.59, 2.89, 10.75], [2.85, 10.99, 8.4], [3.75, 3.67, 3.21], [8.26, 8.16, 0.83], [7.5, 11.02, 10.88], [1.44, 3.69, 5.02], [7.92, 4.17, 4.32], [3.9, 7.42, 10.96], [10.37, 3.69, 6.22], [10.35, 5.89, 1.75], [0.05, 10.54, 7.26], [7.36, 1.54, 1.99], [0.09, 8.5, 5.24], [1.53, 4.44, 1.87], [10.21, 1.64, 2.32], [2.93, 9.32, 1.13], [7.83, 3.04, 6.96]]}}, "density": {"method": "The volume that VASP's r²SCAN gave after the learned potential's quench.", "known_error": "Against 31 measured amorphous metals it was 3% high on average, and its root-mean-square error in a change was 9%.", "g_per_cm3": 9.82}}